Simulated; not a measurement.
{"formula": "C13H10CrO5", "space_group": "P-1", "property": "Bader charges", "method": {"name": "r²SCAN+rVV10, with Bader's analysis of the density", "program": "our DFT code", "known_error": "In our tests on over 100 crystals, our DFT code's and VASP's mean charges of an element differed by 0.01 e in the median, and by about 0.3 e at most, in perchlorates, where our DFT code's match a calculation with all the electrons."}, "notes": ["Sites are numbered by element in the order of the structure's list, and are given only where an element's atoms differ by 0.05 e or more.", "A Bader charge is not an oxidation state: in a salt it's usually smaller, and in an alloy it also counts how the atoms share the space.", "Our own script averages the atoms' charges, and gives any maximum of the density on a bond between two like atoms of a non-metal or metalloid to those atoms.", "The remaining notes are on the crystal's structure and ground state.", "In a crystal of molecules, the gap in r²SCAN+rVV10 was typically 35 to 45% narrower than by G₀W₀ in our tests."], "values": {"mean_charges_e": {"Cr": 1.19, "H": 0.14, "C": 0.27, "O": -1.23}, "charges_of_unlike_sites_e": {"H1": 0.08, "H2": 0.14, "H3": 0.08, "H4": 0.06, "H5": 0.04, "H6": 0.11, "H7": 0.66, "H8": 0.11, "H9": 0.06, "H10": 0.05, "C1": 0.85, "C2": -0.13, "C3": -0.03, "C4": -0.05, "C5": -0.11, "C6": -0.09, "C7": 0.85, "C8": 1.67, "C9": -0.1, "C10": -0.07, "C11": 0.88, "C12": -0.12, "C13": 0.0}, "mean_basin_volumes_Å3": {"Cr": 9.0, "H": 5.9, "C": 9.7, "O": 18.4}}, "structure": {"cell": {"a": 6.779, "b": 8.75, "c": 10.424, "alpha": 98.35, "beta": 102.56, "gamma": 103.2}, "sites": [["Cr", "2i", 0.2133, 0.3854, 0.2408], ["H", "2i", 0.0028, 0.1843, 0.5972], ["H", "2i", 0.0359, 0.262, 0.945], ["H", "2i", 0.0957, 0.9453, 0.6508], ["H", "2i", 0.2086, 0.8498, 0.3151], ["H", "2i", 0.3519, 0.7484, 0.569], ["H", "2i", 0.3723, 0.67, 0.7712], ["H", "2i", 0.4461, 0.9181, 0.0716], ["H", "2i", 0.422, 0.3719, 0.013], ["H", "2i", 0.4251, 0.1549, 0.4809], ["H", "2i", 0.5371, 0.0425, 0.377], ["C", "2i", 0.0025, 0.5249, 0.8052], ["C", "2i", 0.0226, 0.1525, 0.1176], ["C", "2i", 0.0346, 0.0217, 0.3192], ["C", "2i", 0.0849, 0.8902, 0.3486], ["C", "2i", 0.1271, 0.2406, 0.0356], ["C", "2i", 0.1398, 0.1206, 0.2376], ["C", "2i", 0.2026, 0.4217, 0.4158], ["C", "2i", 0.2096, 0.9062, 0.928], ["C", "2i", 0.3443, 0.3018, 0.0741], ["C", "2i", 0.3639, 0.184, 0.2754], ["C", "2i", 0.3958, 0.5843, 0.2672], ["C", "2i", 0.4606, 0.2757, 0.1949], ["C", "2i", 0.5006, 0.1574, 0.399], ["O", "2i", 0.1417, 0.4701, 0.8368], ["O", "2i", 0.1959, 0.4403, 0.5269], ["O", "2i", 0.2903, 0.863, 0.0391], ["O", "2i", 0.3159, 0.9897, 0.869], ["O", "2i", 0.5071, 0.7099, 0.2783]], "relaxed_in": "r²SCAN+rVV10", "starting_structure": "a measured one from the Crystallography Open Database"}, "ground_state": {"method": "r²SCAN+rVV10", "program": "our DFT code", "energy_above_hull_meV_per_atom": 311, "magnetic_order": "none"}, "notes_on_the_results": {"notes": ["The remaining notes are on the crystal's structure and ground state.", "Its volume ends 9% smaller than in the measured structure from which it began. The calculation leaves out thermal and zero-point expansion."]}, "run_times": {"this_property": ["Our DFT code, r²SCAN+rVV10 single point with Bader charges (58 atoms, 72 k-points): 51 s on 16 vCPUs (Intel Xeon)."]}}